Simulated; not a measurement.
{"film": "amorphous In–Ga–Zn oxide (In:Ga:Zn = 2:1:2)", "defect": "one added H", "series": "Added H atoms in amorphous In–Ga–Zn oxide (In:Ga:Zn = 2:1:2), from site to site", "method": "Plane-wave PAW DFT in our DFT code, at the one k-point (¼, ¼, ¼) and at the film's own fixed lattice. r²SCAN found the structures, with the middle of a smooth cutoff at 330 eV in the searches and then at 540 eV. HSE06, DD-PBE0 and HISS are single points at those structures, at 510 eV. DD-PBE0 has 1/ε∞ = 0.265 of exact exchange, by the film's calculated ε∞, and HISS is a double range-separated hybrid. An even number of electrons was relaxed without spin, and then tested for a lower magnetic state in r²SCAN, but in the hybrids only at saddles with a narrow gap. \"HSE06, relaxed\" is no single point, but has each structure converged again in HSE06. At each charge DFT relaxed starting structures about the site, and for a full shell that stayed there a learned potential proposed more. The lowest form at the site was taken, which needn't be the lowest in the cell. Where hops were searched, it then settled, step by step, into any lower minimum that it reaches with its electrons kept, either over less than 0.2 eV or, if that minimum is no hop away, by a way no higher than its lowest hop. Values are for the settled form unless they say otherwise. H was searched throughout one sphere, of radius 3.5 Å about an O, so its forms lie at different places. At +1 it's a hydroxyl. At −1 it was searched as H⁻ on metal, and separately as a hydroxyl beside two electrons that metals trap within 4.2 Å of the H, and a level takes the lower of those in each method unless it says otherwise. That second search mostly began by drawing two metals together as the O between them made way. It had no learned potential, hops or settling, so how fast its form arises is unknown, and charge 0 wasn't started from it. A hop moves an O or H by over 1.5 Å to another site, or changes what an H is bonded to. It keeps any trapped electrons at every minimum and saddle on its way, and in r²SCAN has a barrier back of at least 0.15 eV. Its barrier is r²SCAN's highest saddle over the start, with no zero-point energy or correction for images. Where it has several, those within 0.1 eV of that one were tested too, and some lower ones, as where its prefactor is large. Its rate adds the waiting time over any of them that lengthens the wait by a quarter or more in some method. An untested one may still be the slowest. A rate is along that one way, and counts no time in any minimum but the start. A hop's end may fall further. A single hop may be undone, so these aren't the activation energies of diffusion. Climbing-image nudged elastic bands (NEBs) ran towards the likeliest neighbouring minima. A saddle was sought at each hump, and any that converged was relaxed down both sides, until saddles, or NEBs with no hump, joined the two ends, or a few rounds had run. The lowest hops found are given, with each sort of end in turn. Rates are from harmonic transition-state theory with quantum modes and no thermal expansion, times Skodje and Truhlar's tunnelling factor for a parabolic barrier. A prefactor is one saddle's rate divided by exp(−barrier/kT), so it includes the zero-point energy, which the barrier leaves out. Every method's rate has r²SCAN's prefactor, in which any other mode within 15 cm⁻¹ of zero counts as 15. The modes are the whole cell's, at the lower cutoff. Structures and charges are r²SCAN's. In, Ga and Zn count as bonded to O within 2.65, 2.35 and 2.5 Å, and to H within 2.45, 2.2 and 2.25. A bond to O is broken or made if it passes that by 0.15 Å on both sides. Coordinates are in Å from the O, the vacant site, the H or the middle of two H.", "film's_making": "The film is modelled by 7 cubic, periodic and stoichiometric cells of 161 atoms, with no surface and no hydrogen of their own. A learned potential cooled each from a melt, at 10 K/ps from 1,900 to 700 K, at no pressure. 1 more of this film's cells was dropped for beginning to crystallise. r²SCAN relaxed the cells to zero pressure, though a cube keeps a shear stress of about 1 GPa, and aged them: it put a vacancy (neutral, and +2) or a proton at each O, or a hydride beside each metal atom, relaxed, undid that and relaxed again, and kept any form that was over 0.04 eV lower with no O–O or metal–metal bond. A wider search can still find lower ones. A sputtered or ALD film isn't made so, and its structure may differ.", "known_errors": "At 34 sites r²SCAN's search was repeated with twice the effort and another seed. Of their 50 lowest barriers, 37 stayed within 0.05 eV. The rest moved by a median of 24%, and three several-fold, mostly as the defect began in another form. At the full cutoff and with opposite finite differences, 12 hops' r²SCAN prefactors moved by 0.08 of a decade (root mean square; 20%), but the harmonic approximation itself wasn't tested. Converged again in cells eight times as large, in r²SCAN at the lower cutoff, 61 barriers moved by 0.10 eV (root mean square; 12% of their mean), and most where the defect rearranges the film widely. Nine more had saddles whose filled level lay over r²SCAN's conduction edge or within 0.3 eV of it, and at least four of those ionised. Even with their electrons kept at the defect, the nine fell by 25% on average (17% in HSE06 at those structures), and two by over 75%. At the same structures, 31 r²SCAN barriers differed in VASP by 0.05 eV (root mean square; 6%). Against the RPA at the same structures, 36 barriers of defects with H were on average 12% lower in r²SCAN, and 7 to 8% in HSE06 and DD-PBE0, while HISS's scattered by 12%. For 24 of bare vacancies, the root mean square difference was 5% in HSE06 and DD-PBE0, 10% in r²SCAN and 14% in HISS. ", "lab_check": "We found no measurement of single hops in a film, or of H⁻'s, so only H⁺'s long-range diffusion was tested. For H⁺ in crystalline In₂O₃, HSE06's diffusivity at 450 °C was 6 times the measured one, within our bar of 30 times, but its activation energy was 44% (0.21 eV) too high, which misses our bar of 25%. In amorphous InGaZnO₄, HSE06's diffusivity (a geometric mean of eight cells) was off from four measured ones by a factor of 12 (from the logarithms' root mean square), within the bar of 30, being about 12 times too low at 100 °C and 19 times too high at 400. Its activation energy was 54% (0.44 eV) over the slope through those four, which misses the bar of 25%, and the other methods' were 46 to 68% over. The search was widened after the first comparison, in which HSE06 had a factor of 14 and 61%. The four are from one study, by way of a later paper's figure, of films rich in H whose ratio we took to be 1:1:1, and don't lie on one line: deuterium's slope up to 200 °C is 0.89 eV, and H's from 300 °C is 1.29. In crystalline ZnO, where we set no bar as measured slopes disagree, HSE06's diffusivity at 300 °C was about 85 times two measured ones, which traps may lower. Models of films' anneals and transistors' drift that were built on like calculations have missed their tests against measurements.", "cell": {"atoms": "In28 Ga14 Zn28 O91", "side_Å": 12.82, "film's_density_g/cm³": 6.03}, "site": "cell 6, site 137, an O that was chosen at random, apart from its cell's others", "charges": [{"charge": "+1", "start": {"hydrogen_is": "a hydroxyl", "hydrogen": [{"nearest_O_Å": 0.981, "next_O_Å": 1.97, "between_those_O_Å": 2.95, "nearest_O's_metals": "Zn at 1.96 Å (4 O), Zn at 2.01 Å (4 O), In at 2.28 Å (6 O)", "Bader_charge_e": 0.61}]}, "search": "15 relaxations at neighbouring places, 33 NEBs and 40 saddles", "hops": [{"hop": "the proton moves to another O", "saddles_on_the_way": 1, "H_moves_Å": [1.7], "film's_change": {"furthest_move": "Zn by 1.15 Å", "move_over_0.5_Å": "1 Zn", "bonds_broken": "1 Zn–O", "bonds_made": "1 Zn–O"}, "saddle": {"its_unstable_mode_moves_most": "H", "hydrogen": [{"nearest_O_Å": 1.206, "next_O_Å": 1.25, "between_those_O_Å": 2.45, "nearest_O's_metals": "Zn at 1.90 Å (4 O), Zn at 1.98 Å (4 O), In at 2.24 Å (6 O)", "Bader_charge_e": 0.63}], "atoms_within_3.5_Å_of_the_moving_H_xyz": "H 0.00 0.00 0.00; O 1.05 -0.55 0.25; O -1.00 0.57 -0.50; Zn 0.60 -1.89 -1.02; Ga -0.38 2.33 -0.42; O -0.27 2.40 1.51; O -0.72 -2.03 2.00; Zn 3.00 -0.25 0.12; O 0.32 -1.07 -2.81; In 1.30 -1.62 2.20; In -3.08 0.38 -0.68; O -0.17 2.38 -2.41; Zn 0.02 0.73 -3.31; O -0.67 -3.30 -0.83", "imaginary_wavenumber_cm⁻¹": 926}, "end": {"hydrogen_is": "a hydroxyl", "hydrogen": [{"nearest_O_Å": 0.982, "next_O_Å": 1.91, "between_those_O_Å": 2.74, "nearest_O's_metals": "Ga at 1.93 Å (5 O), In at 2.11 Å (5 O)", "Bader_charge_e": 0.62}]}, "end_over_the_start_eV": {"r²SCAN": 0.65, "HSE06": 0.72, "DD-PBE0": 0.73, "HISS": 0.81}, "barrier_eV": {"r²SCAN": 0.87, "HSE06": 0.98, "DD-PBE0": 1.0, "HISS": 1.15, "HSE06, relaxed": 0.97}, "barrier's_range_across_methods": {"eV": 0.28, "percent_of_their_mean": 28}, "zero-point_change_eV": -0.16, "rates": {"100 °C": {"prefactor_THz": 980.0, "log10_of_the_rate_per_second": {"r²SCAN": 3.2, "HSE06": 1.8, "DD-PBE0": 1.5, "HISS": -0.6, "HSE06, relaxed": 1.9}, "range_in_decades": 3.8, "H's_rate_over_D's": 4.5}, "250 °C": {"prefactor_THz": 250.0, "log10_of_the_rate_per_second": {"r²SCAN": 6.0, "HSE06": 5.0, "DD-PBE0": 4.8, "HISS": 3.3, "HSE06, relaxed": 5.0}, "range_in_decades": 2.7, "H's_rate_over_D's": 3.0}, "400 °C": {"prefactor_THz": 130.0, "log10_of_the_rate_per_second": {"r²SCAN": 7.6, "HSE06": 6.8, "DD-PBE0": 6.6, "HISS": 5.5, "HSE06, relaxed": 6.8}, "range_in_decades": 2.1, "H's_rate_over_D's": 2.4}}, "notes": ["At the end, relaxing in HSE06 led to another structure, with a move of 0.7 Å, so that has no value."]}, {"hop": "the proton moves to another O", "saddles_on_the_way": 1, "H_moves_Å": [2.16], "film's_change": {"furthest_move": "O by 0.78 Å", "move_over_0.5_Å": "1 O", "bonds_broken": "1 Zn–O", "bonds_made": "1 In–O"}, "saddle": {"its_unstable_mode_moves_most": "H", "hydrogen": [{"nearest_O_Å": 1.218, "next_O_Å": 1.29, "between_those_O_Å": 2.41, "nearest_O's_metals": "Zn at 1.92 Å (4 O), Zn at 2.02 Å (5 O), In at 2.19 Å (6 O)", "Bader_charge_e": 0.6}], "atoms_within_3.5_Å_of_the_moving_H_xyz": "H 0.00 0.00 0.00; O -0.71 -0.94 -0.29; O 1.16 0.56 -0.05; Zn 1.06 -1.38 -0.89; In -0.65 -2.25 1.47; In 1.09 2.43 -1.02; O 1.38 -2.49 0.67; O -2.34 1.70 0.73; O -0.89 -0.61 2.89; Zn -2.29 -1.75 -1.24; Ga -2.44 1.61 -1.18; O -0.98 2.94 -1.15; In 2.98 1.24 1.03", "imaginary_wavenumber_cm⁻¹": 1272}, "end": {"hydrogen_is": "a hydroxyl", "hydrogen": [{"nearest_O_Å": 0.969, "next_O_Å": 2.64, "between_those_O_Å": 3.55, "nearest_O's_metals": "Zn at 2.09 Å (4 O), In at 2.19 Å (6 O), In at 2.34 Å (5 O)", "Bader_charge_e": 0.58}]}, "end_over_the_start_eV": {"r²SCAN": 0.06, "HSE06": 0.17, "DD-PBE0": 0.19, "HISS": 0.28, "HSE06, relaxed": 0.17}, "barrier_eV": {"r²SCAN": 0.93, "HSE06": 1.05, "DD-PBE0": 1.07, "HISS": 1.25, "HSE06, relaxed": 1.05}, "barrier's_range_across_methods": {"eV": 0.32, "percent_of_their_mean": 30}, "zero-point_change_eV": -0.17, "rates": {"100 °C": {"prefactor_THz": 5900.0, "log10_of_the_rate_per_second": {"r²SCAN": 3.2, "HSE06": 1.6, "DD-PBE0": 1.3, "HISS": -1.2, "HSE06, relaxed": 1.6}, "range_in_decades": 4.4, "H's_rate_over_D's": 8.1}, "250 °C": {"prefactor_THz": 840.0, "log10_of_the_rate_per_second": {"r²SCAN": 6.0, "HSE06": 4.8, "DD-PBE0": 4.6, "HISS": 2.8, "HSE06, relaxed": 4.8}, "range_in_decades": 3.1, "H's_rate_over_D's": 3.7}, "400 °C": {"prefactor_THz": 360.0, "log10_of_the_rate_per_second": {"r²SCAN": 7.6, "HSE06": 6.7, "DD-PBE0": 6.5, "HISS": 5.2, "HSE06, relaxed": 6.7}, "range_in_decades": 2.4, "H's_rate_over_D's": 2.7}}}, {"hop": "the proton moves to another O", "saddles_on_the_way": 3, "at_the_highest": "H turns on its O", "H_moves_Å": [2.59], "film's_change": {"furthest_move": "O by 1.18 Å", "move_over_0.5_Å": "2 O and 1 Ga", "bonds_broken": "1 In–O and 2 Ga–O", "bonds_made": "1 In–O and 1 Ga–O"}, "saddle": {"its_unstable_mode_moves_most": "H", "hydrogen": [{"nearest_O_Å": 0.97, "next_O_Å": 2.35, "between_those_O_Å": 3.15, "nearest_O's_metals": "Ga at 1.99 Å (5 O), In at 2.17 Å (5 O)", "Bader_charge_e": 0.58}], "atoms_within_3.5_Å_of_the_moving_H_xyz": "H 0.00 0.00 0.00; O -0.12 0.87 0.42; Ga 0.42 0.44 -2.13; O 1.42 -1.07 -1.53; O -1.02 -0.74 -2.05; In 0.07 0.37 2.53; Ga 1.13 2.41 0.32; O 1.36 1.98 -1.58; O -1.63 -0.86 2.31; O 1.43 -1.25 2.35; O -0.35 -3.01 0.36; Zn 0.02 -2.42 -2.01; Ga -1.83 -2.40 1.29; O 0.99 2.25 2.26; In 1.63 -2.93 0.97", "imaginary_wavenumber_cm⁻¹": 292}, "end": {"hydrogen_is": "a hydroxyl", "hydrogen": [{"nearest_O_Å": 0.971, "next_O_Å": 2.26, "between_those_O_Å": 3.19, "nearest_O's_metals": "Ga at 2.06 Å (5 O), In at 2.21 Å (6 O)", "Bader_charge_e": 0.58}]}, "end_over_the_start_eV": {"r²SCAN": 0.83, "HSE06": 0.91, "DD-PBE0": 0.92, "HISS": 0.99, "HSE06, relaxed": 0.88}, "barrier_eV": {"r²SCAN": 1.06, "HSE06": 1.11, "DD-PBE0": 1.12, "HISS": 1.19, "HSE06, relaxed": 1.1}, "barrier's_range_across_methods": {"eV": 0.13, "percent_of_their_mean": 11}, "zero-point_change_eV": -0.05, "other_saddles_that_slow_it": [{"over_r²SCAN's_highest_eV": {"r²SCAN": -0.19, "HSE06": -0.13, "DD-PBE0": -0.11, "HISS": 0.01}, "imaginary_wavenumber_cm⁻¹": 105, "zero-point_change_eV": -0.08, "prefactor_THz": {"100 °C": 140.0, "250 °C": 91.0, "400 °C": 74.0}}], "rates": {"100 °C": {"prefactor_THz": 78.0, "log10_of_the_rate_per_second": {"r²SCAN": -0.4, "HSE06": -1.1, "DD-PBE0": -1.2, "HISS": -2.4, "HSE06, relaxed": -1.0}, "range_in_decades": 2.0, "H's_rate_over_D's": 1.3}, "250 °C": {"prefactor_THz": 70.0, "log10_of_the_rate_per_second": {"r²SCAN": 3.6, "HSE06": 3.1, "DD-PBE0": 3.0, "HISS": 2.1, "HSE06, relaxed": 3.2}, "range_in_decades": 1.5, "H's_rate_over_D's": 1.3}, "400 °C": {"prefactor_THz": 68.0, "log10_of_the_rate_per_second": {"r²SCAN": 5.9, "HSE06": 5.5, "DD-PBE0": 5.4, "HISS": 4.6, "HSE06, relaxed": 5.5}, "range_in_decades": 1.3, "H's_rate_over_D's": 1.2}}, "notes": ["Its rates, and H's over D's (in r²SCAN), count the other saddle given too, while the barrier and the prefactor beside them are those of r²SCAN's highest alone. A height over it is from single points at both saddles, as the search left them, with spin tested only at a narrow gap. Relaxed HSE06 takes HSE06's."]}]}, {"charge": "−1", "start": {"hydrogen_is": "H on metal", "hydrogen": [{"nearest_O_Å": 2.56, "its_metals": "Zn at 1.64 Å (3 O), In at 2.07 Å (4 O)", "Bader_charge_e": -0.45}]}, "search": "22 relaxations at neighbouring places, 16 NEBs and 15 saddles", "ionising": "It can give electrons to the conduction band, as it becomes a hydroxyl. In r²SCAN the lowest such way found has its top 0.80 eV over the start. That is only an upper bound, and has no rate, since the band lies well over its true edge at this k-point.", "hops": [{"hop": "H moves among the metals", "saddles_on_the_way": 1, "H_moves_Å": [2.19], "film's_change": {"furthest_move": "O by 1.32 Å", "move_over_0.5_Å": "2 O", "bonds_broken": "1 Zn–O", "bonds_made": "2 Zn–O"}, "saddle": {"its_unstable_mode_moves_most": "H", "hydrogen": [{"nearest_O_Å": 2.521, "its_metals": "In at 1.87 Å (4 O), Zn at 1.94 Å (4 O)", "Bader_charge_e": -0.43}], "atoms_within_3.5_Å_of_the_moving_H_xyz": "H 0.00 0.00 0.00; In -1.57 0.87 -0.54; Zn -0.90 -1.46 0.90; Zn 1.15 -0.22 -2.08; O -2.03 -1.26 -0.82; O 1.50 1.83 1.07; O 2.51 -0.85 -0.92; O 0.59 -1.99 1.94; O -0.82 2.78 -0.61; In 2.96 0.58 0.50; Zn 1.09 3.00 -0.49; O -3.00 0.81 1.02; Ga -1.07 -2.56 -1.76; O 2.01 1.77 -1.97; O 0.35 -1.94 -2.70; O -0.61 -3.38 -0.14", "imaginary_wavenumber_cm⁻¹": 209}, "end": {"hydrogen_is": "H on metal", "hydrogen": [{"nearest_O_Å": 2.554, "its_metals": "Zn at 1.71 Å (4 O), In at 1.85 Å (4 O)", "Bader_charge_e": -0.43}]}, "end_over_the_start_eV": {"r²SCAN": 0.28, "HSE06": 0.3, "DD-PBE0": 0.31, "HISS": 0.32, "HSE06, relaxed": 0.31}, "barrier_eV": {"r²SCAN": 0.46, "HSE06": 0.46, "DD-PBE0": 0.47, "HISS": 0.51, "HSE06, relaxed": 0.47}, "barrier's_range_across_methods": {"eV": 0.05, "percent_of_their_mean": 11}, "zero-point_change_eV": -0.04, "rates": {"100 °C": {"prefactor_THz": 13.0, "log10_of_the_rate_per_second": {"r²SCAN": 6.9, "HSE06": 6.8, "DD-PBE0": 6.8, "HISS": 6.2, "HSE06, relaxed": 6.7}, "range_in_decades": 0.7, "H's_rate_over_D's": 1.5}, "250 °C": {"prefactor_THz": 10.0, "log10_of_the_rate_per_second": {"r²SCAN": 8.6, "HSE06": 8.5, "DD-PBE0": 8.5, "HISS": 8.1, "HSE06, relaxed": 8.4}, "range_in_decades": 0.5, "H's_rate_over_D's": 1.3}, "400 °C": {"prefactor_THz": 9.1, "log10_of_the_rate_per_second": {"r²SCAN": 9.5, "HSE06": 9.5, "DD-PBE0": 9.5, "HISS": 9.1, "HSE06, relaxed": 9.4}, "range_in_decades": 0.4, "H's_rate_over_D's": 1.3}}}, {"hop": "H moves among the metals", "saddles_on_the_way": 1, "H_moves_Å": [4.72], "film's_change": {"furthest_move": "Zn by 0.63 Å", "move_over_0.5_Å": "1 Zn and 1 O", "bonds_broken": "1 In–O and 1 Ga–O", "bonds_made": "1 Zn–O"}, "saddle": {"its_unstable_mode_moves_most": "H", "hydrogen": [{"nearest_O_Å": 2.435, "its_metals": "Zn at 1.76 Å (4 O), In at 2.06 Å (4 O)", "Bader_charge_e": -0.45}], "atoms_within_3.5_Å_of_the_moving_H_xyz": "H 0.00 0.00 0.00; Zn -1.75 -0.15 0.13; In 0.34 -2.01 0.24; O -1.12 -1.39 1.65; O -1.79 0.84 -1.68; O 1.50 0.73 -2.05; O 2.28 -1.53 -0.29; In 1.78 2.07 -0.50; O -2.00 -1.82 -1.13; In -0.47 0.15 3.01; Zn -0.12 1.22 -2.93; O 0.68 1.83 2.57; O 0.22 3.23 0.09; Ga 2.51 -0.81 -1.99", "imaginary_wavenumber_cm⁻¹": 96}, "end": {"hydrogen_is": "H on metal", "hydrogen": [{"nearest_O_Å": 2.611, "its_metals": "In at 1.77 Å (4 O)", "Bader_charge_e": -0.42}]}, "end_over_the_start_eV": {"r²SCAN": 0.19, "HSE06": 0.16, "DD-PBE0": 0.15, "HISS": 0.14, "HSE06, relaxed": 0.17}, "barrier_eV": {"r²SCAN": 0.8, "HSE06": 0.86, "DD-PBE0": 0.87, "HISS": 1.0, "HSE06, relaxed": 0.86}, "barrier's_range_across_methods": {"eV": 0.2, "percent_of_their_mean": 23}, "zero-point_change_eV": -0.06, "rates": {"100 °C": {"prefactor_THz": 11.0, "log10_of_the_rate_per_second": {"r²SCAN": 2.2, "HSE06": 1.4, "DD-PBE0": 1.3, "HISS": -0.5, "HSE06, relaxed": 1.4}, "range_in_decades": 2.7, "H's_rate_over_D's": 1.4}, "250 °C": {"prefactor_THz": 7.8, "log10_of_the_rate_per_second": {"r²SCAN": 5.2, "HSE06": 4.6, "DD-PBE0": 4.5, "HISS": 3.2, "HSE06, relaxed": 4.6}, "range_in_decades": 1.9, "H's_rate_over_D's": 1.2}, "400 °C": {"prefactor_THz": 6.6, "log10_of_the_rate_per_second": {"r²SCAN": 6.8, "HSE06": 6.4, "DD-PBE0": 6.3, "HISS": 5.3, "HSE06, relaxed": 6.4}, "range_in_decades": 1.5, "H's_rate_over_D's": 1.2}}}]}], "note_on_the_runs": "A run of rough relaxations has up to four, with the time of all and the steps of the longest.", "run_times": ["rough r²SCAN relaxations of a search, in our DFT code, 10 runs (162 atoms): 135 to 537 s each on 8 vCPUs (AMD EPYC).", "rough r²SCAN bands, with their saddles and descents, in our DFT code, 49 runs (162 atoms): 95 to 2,354 s each on 8 vCPUs (AMD EPYC, Intel Xeon).", "r²SCAN saddle search and single point, in our DFT code, 6 runs (162 atoms): 184 to 319 s each on 8 vCPUs (AMD EPYC).", "single points in HSE06, DD-PBE0, HISS, with the search for lower states, in our DFT code, 9 runs (162 atoms): 37 to 61 s each on one H200.", "HSE06 saddle search and single point, in our DFT code, 4 runs (162 atoms): 25 to 40 s each on one H200.", "r²SCAN relaxation and single point, in our DFT code, 5 runs (162 atoms): 214 to 321 s each on 8 vCPUs (AMD EPYC, Intel Xeon).", "HSE06 relaxation and single point, in our DFT code, 5 runs (162 atoms): 19 to 27 s each on one H200.", "the whole cell's rough r²SCAN force constants, by finite differences, in our DFT code, 6 runs (162 atoms): 168 to 197 s each on one H200.", "single points in HSE06, DD-PBE0, HISS, with the search for lower states, in our DFT code (162 atoms): 40 s on one H100.", "HSE06 saddle search and single point, in our DFT code (162 atoms): 29 s on one H100.", "the whole cell's rough r²SCAN force constants, by finite differences, in our DFT code, 2 runs (162 atoms): 177 to 196 s each on one H100.", "single points in r²SCAN, HSE06, DD-PBE0, HISS, with the search for lower states, in our DFT code, 2 runs (162 atoms): 39 to 50 s each on one H100."]}